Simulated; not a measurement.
{"formula": "La5AuZn4", "space_group": "P4/mmm", "property": "magnetic ground state among collinear orders", "method": {"name": "r²SCAN", "program": "dft", "known_error": "On metals with no moment on V to Ni or in an f shell in our tests, it told rightly whether a magnet has a net moment or is an antiferromagnet in 4 of 7, gave moments to 7 of 18 that have no magnetic order, and made weak magnets' moments several times too large. Its competing phases and elements may have used any of our builds. Put on one zero, their energies agreed within 0.13 meV per atom in nine of ten, but about one magnetic run in fifty ended in another state."}, "notes": ["The moments are spins alone, and a site's is that within a sphere whose radius is about 0.4 of its atom's shortest bond.", "A label such as La1 counts that element's sites, in the structure's order.", "The polarisation is averaged over about 0.1 eV, and is negative since it favours the spin of the negative moments.", "The values leave out spin–orbit coupling."], "structure": {"cell": {"a": 3.769, "c": 18.661}, "sites": [["La", "1a", 0, 0, 0], ["La", "2g", 0, 0, 0.2004], ["La", "2g", 0, 0, 0.3996], ["Au", "1d", 0.5, 0.5, 0.5], ["Zn", "2h", 0.5, 0.5, 0.1005], ["Zn", "2h", 0.5, 0.5, 0.2971]], "relaxed_in": "r²SCAN", "starting_structure": "a calculated one from the Alexandria database"}, "values": {"magnetic_order": "ferrimagnetic", "kind_of_order_is_decided_in_this_method": false, "net_moment_μB_per_formula_unit": 0.02, "magnetisation_T": 0.001, "site_moments_μB": {"La1": -0.05, "La2": 0.04}, "spin_polarisation_at_fermi_level_percent": -7}, "ground_state": {"method": "r²SCAN", "program": "dft", "energy_above_hull_meV_per_atom": 7}, "notes_on_the_results": {"notes": ["The magnetic order is undecided, since a rougher run with opposed spins, which are slight within the atomic spheres, ended near or below parallel spins and wasn't followed up. The values are for the lowest of the other states. Spins are opposed in all of the La1–La2 pairs at 3.74 Å and in none of the La1–La1 pairs at 3.77 Å. DFT often gives a metal weak moments that the real one lacks, so this one's may not be real.", "No state is clearly lower than this one, of those found from seven collinear starts. One rougher run, whose opposed spins are slight within the atomic spheres, ended 0.3 meV per magnetic atom below parallel spins, and isn't counted among the other states. The atoms that count as magnetic here are 3/5 of the La."]}}